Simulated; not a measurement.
{"formula": "V3C", "space_group": "Cmcm", "property": "orbital make-up of the electronic states", "method": {"name": "r²SCAN, with Löwdin's projections of the states", "program": "our DFT code", "known_error": "In our tests on 61 crystals, our DFT code and VASP agreed within 0.05 eV on a centre and 1 point on a share nine times in ten, but another choice of orbitals often changes a share by 10 to 60% of itself, and typically moves a centre by 0.1 eV, or by 0.3 for an early metal's d and 0.7 for a metal's p."}, "notes": ["Our DFT code projects the states on free atoms' orbitals, made orthogonal by Löwdin's method, and our own script averages over energy, so counts and shares are approximate.", "A shell's centre is the mean energy of the middle 80% of its filled states, over all its element's atoms, and its marks are the means around their 10% and 90% points. Its count includes its share of the bonds, so a formally empty shell has one too.", "Energies are from the Fermi level, and states are counted down to −17 eV. A shell may have gaps between its marks, so its centre is a mean and needn't be a level. Weight in a distant band can pull a mark far out, and the centre too.", "Densities of states are of both spins, and are converged to about 5%, except beside narrow peaks and in dips. Those at the Fermi level are averaged over about 0.1 eV, so beside a steep edge they take in its tail.", "The rest of the states lies in shells that aren't named, such as most elements' outer s, or in no orbital, as between the atoms. Most metals' empty p shells aren't projected on, so their neighbours' counts and shares take in part of that weight."], "structure": {"cell": {"a": 2.979, "b": 8.471, "c": 6.797}, "sites": [["V", "4c", 0, 0.0465, 0.25], ["V", "8f", 0, 0.3498, 0.0568], ["C", "4c", 0, 0.7574, 0.25]], "relaxed_in": "r²SCAN", "starting_structure": "a calculated one from the Alexandria database"}, "values": {"filled_shells": {"V 3d": {"electrons_per_atom": 3.9, "centre_eV": -1.93, "lower_mark_eV": -4.8, "upper_mark_eV": -0.5}, "C 2p": {"electrons_per_atom": 3.5, "centre_eV": -4.31, "lower_mark_eV": -5.7, "upper_mark_eV": -2.0}}, "states_at_the_fermi_level_per_eV_per_atom": 0.46, "mean_states_per_eV_per_atom_in_ranges_from_the_fermi_level": {"−1.5 to 0 eV": 0.95, "−0.3 to 0 eV": 0.58, "0 to 0.3 eV": 0.42, "0 to 1.5 eV": 0.61}, "shares_at_the_fermi_level_percent": {"V 3d": 94, "C 2p": 2, "the rest": 4}, "states_at_the_fermi_level_per_eV_per_atom_of_its_element": {"V 3d": 0.57, "C 2p": 0.038}}, "ground_state": {"method": "r²SCAN", "program": "our DFT code", "energy_above_hull_meV_per_atom": 29, "magnetic_order": "none"}, "notes_on_the_results": {"notes": ["Within 1.5 eV of the Fermi level the density of states, per eV and atom and averaged over about 0.1 eV, is highest (1.39) at −0.85 eV. It stays above half of that from −2.73 to −0.63 eV. Within 1.5 eV of the Fermi level it is lowest (0.38) at +0.30 eV."]}, "run_times": {"this_property": ["Our DFT code, r²SCAN single point with density of states (8 atoms, 1,014 k-points, 5,290-point k-mesh for the density of states): 17 s on 16 vCPUs (AMD EPYC)."]}}